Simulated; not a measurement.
{"material": "amorphous Zr₀.₇P₀.₃O₁.₈₄N₀.₂ on 4H-SiC", "family": "amorphous insulators on GaN and silicon carbide", "design": {"channel": "4H-SiC", "host": "Zr", "guest": "P", "share": 0.3, "nitrogen": 0.1}, "what": "one cell of amorphous Zr₀.₇P₀.₃O₁.₈₄N₀.₂", "formula": "Zr23N6O62P10", "method": "Quenched from the melt with the learned potential PET-MAD, which also gave the vibrations, and relaxed with its cell in r²SCAN (our DFT code). The gap with vibrations is from one snapshot, so its difference from the gap at rest is noisy. A gap is at Γ. It passes over one filled level for every 20 anions, and up to as many empty ones that are spread over fewer than ten atoms. The optical permittivity is from r²SCAN in VASP.", "check_against_measurements": {"summary": "Barriers for holes were compared with 18 photoemission values from three groups, mostly of simple oxides on GaN. A change of insulator within one group's values was 0.63 eV off, against 1.03 eV for predicting no change, but among the metal oxides alone it was hardly better than predicting no change. Barriers for electrons failed the same check (1.6 eV off, no better than no change), and oxynitrides, the interface's own dipole and the other properties are unchecked.", "properties": {"barrier for holes": {"bar": "missed, with an error in a change of 0.63 eV, where 0.5 was allowed and predicting no change gives 1.03", "least_change_taken_as_resolved": "0.65 eV"}}, "failed": {"barrier for electrons": "an error in a change of 1.63 eV, against a bar of 0.50 and 1.60 for predicting no change"}}, "known_limit": "Against 12 measured cases on GaN and SiC, ten of this method's conduction edges were within about 0.8 eV, as often high as low. MgO's was about 3 eV too low, and that of an oxide of Al and Ti 1.5 eV too high. So a change in the barrier for electrons between insulators was no better than predicting none.", "caveats": ["By our own rule, a cell is partly crystallised if its cations' strongest Bragg peak is over half a perfect crystal's. Glassy ones have 0.15 to 0.4 of it, and some lie between.", "The hybrid's gaps of these glasses can miss those of real films by about 2 eV either way. Silica's is 9.9 eV against a measured 8.9 (Afanas'ev and Stesmans, 2000), and MgO's barriers on GaN are 2.3 eV for holes and 0.1 for electrons, against a measured 1.2 and 2.8 (Supardan and colleagues, 2019)."], "quench_ps": 13.8, "partly_crystallised": false, "density_g_cm3": 3.685, "optical_permittivity_zz": 3.303, "gap_ev": {"r2scan": 4.354, "hse06": 5.382, "dielectric_dependent_pbe0": 6.635, "dielectric_dependent_pbe0_with_vibrations": 6.333}, "cations": {"P": {"anions_around": 4.0, "median_bond_angstrom": 1.55}, "Zr": {"anions_around": 5.913, "median_bond_angstrom": 2.103}}, "largest_force_left_ev_angstrom": 0.06, "structure_from_learned_potential": {"lattice_angstrom": [[11.571, 0.0, 0.0], [0.0, 11.571, 0.0], [0.0, 0.0, 11.571]], "sites_fractional": [["O", 0.1104, 0.924, 0.193], ["P", 0.8598, 0.1373, 0.3579], ["Zr", 0.7332, 0.6984, 0.4619], ["Zr", 0.8236, 0.8387, 0.992], ["O", 0.8535, 0.1757, 0.092], ["O", 0.7296, 0.0219, 0.966], ["O", 0.8186, 0.8398, 0.7856], ["Zr", 0.9235, 0.8697, 0.2637], ["P", 0.1674, 0.976, 0.0801], ["Zr", 0.1086, 0.7232, 0.5918], ["O", 0.3049, 0.2548, 0.2409], ["O", 0.0978, 0.0823, 0.0312], ["Zr", 0.9072, 0.3459, 0.1414], ["Zr", 0.1322, 0.4772, 0.2009], ["O", 0.0409, 0.3697, 0.507], ["O", 0.9389, 0.7646, 0.1151], ["O", 0.5928, 0.9248, 0.4644], ["O", 0.9852, 0.2858, 0.9163], ["Zr", 0.1182, 0.4358, 0.9274], ["N", 0.8113, 0.3367, 0.6432], ["Zr", 0.3433, 0.8324, 0.7231], ["P", 0.8856, 0.9107, 0.6943], ["O", 0.8517, 0.577, 0.4722], ["O", 0.2362, 0.8718, 0.5648], ["O", 0.9681, 0.6504, 0.6828], ["O", 0.7358, 0.1158, 0.3156], ["O", 0.0738, 0.2852, 0.1639], ["O", 0.5487, 0.5397, 0.8136], ["O", 0.4241, 0.7755, 0.5605], ["Zr", 0.9236, 0.1088, 0.9457], ["N", 0.1675, 0.653, 0.1771], ["O", 0.9513, 0.9431, 0.9537], ["Zr", 0.5993, 0.4653, 0.3006], ["O", 0.9194, 0.0332, 0.7427], ["O", 0.6558, 0.0519, 0.7273], ["O", 0.6881, 0.7365, 0.9487], ["O", 0.2259, 0.4073, 0.0663], ["Zr", 0.6372, 0.375, 0.0497], ["O", 0.5317, 0.4676, 0.1413], ["O", 0.2525, 0.3475, 0.5443], ["N", 0.3462, 0.8731, 0.3605], ["O", 0.9923, 0.8585, 0.6385], ["Zr", 0.6972, 0.068, 0.1459], ["O", 0.939, 0.0442, 0.3083], ["O", 0.2926, 0.9743, 0.8184], ["O", 0.9639, 0.4613, 0.2817], ["P", 0.6883, 0.341, 0.5805], ["O", 0.978, 0.4867, 0.8168], ["O", 0.2486, 0.702, 0.4474], ["P", 0.9221, 0.608, 0.7958], ["O", 0.4727, 0.3972, 0.3869], ["N", 0.4322, 0.9918, 0.657], ["Zr", 0.5948, 0.9108, 0.6332], ["O", 0.279, 0.0371, 0.1141], ["O", 0.6238, 0.6222, 0.3578], ["O", 0.177, 0.8678, 0.003], ["O", 0.8942, 0.2607, 0.3203], ["O", 0.6417, 0.2178, 0.5751], ["O", 0.7859, 0.9174, 0.1516], ["Zr", 0.6323, 0.1421, 0.8806], ["O", 0.2043, 0.3552, 0.7909], ["O", 0.7295, 0.3803, 0.2068], ["O", 0.6704, 0.7384, 0.6229], ["O", 0.8019, 0.4104, 0.0002], ["O", 0.9409, 0.6861, 0.9018], ["Zr", 0.349, 0.289, 0.401], ["Zr", 0.0884, 0.708, 0.0258], ["Zr", 0.2236, 0.2227, 0.0992], ["Zr", 0.8926, 0.4172, 0.4325], ["O", 0.421, 0.1395, 0.4249], ["P", 0.3802, 0.059, 0.7627], ["O", 0.1961, 0.4444, 0.3702], ["O", 0.21, 0.7224, 0.7225], ["P", 0.5461, 0.41, 0.7782], ["O", 0.4673, 0.0969, 0.8564], ["P", 0.3241, 0.8104, 0.4802], ["O", 0.3084, 0.2404, 0.9379], ["O", 0.7034, 0.3922, 0.4564], ["P", 0.3148, 0.2878, 0.8136], ["O", 0.5115, 0.8015, 0.7728], ["O", 0.8082, 0.8148, 0.3703], ["Zr", 0.1897, 0.7839, 0.2887], ["N", 0.6378, 0.3391, 0.8542], ["O", 0.7934, 0.5696, 0.787], ["O", 0.8685, 0.1406, 0.4895], ["O", 0.0471, 0.7921, 0.3755], ["O", 0.8039, 0.1911, 0.8278], ["O", 0.0119, 0.4861, 0.0675], ["Zr", 0.8385, 0.3661, 0.8317], ["O", 0.1622, 0.598, 0.9207], ["O", 0.5479, 0.0145, 0.2055], ["O", 0.5932, 0.4197, 0.6436], ["Zr", 0.6451, 0.6872, 0.7964], ["Zr", 0.7927, 0.1337, 0.6483], ["P", 0.1594, 0.4311, 0.5008], ["N", 0.4229, 0.3598, 0.7787], ["O", 0.3118, 0.1747, 0.7316], ["O", 0.7945, 0.9445, 0.5997], ["O", 0.1452, 0.5459, 0.5614], ["O", 0.61, 0.2031, 0.0522], ["Zr", 0.4805, 0.9962, 0.3585]]}, "structure_after_r2scan": {"lattice_angstrom": [[11.883, 0.123, 0.21], [0.123, 11.55, -0.24], [0.21, -0.24, 11.447]], "sites_fractional": [["O", 0.1135, 0.923, 0.1775], ["P", 0.8631, 0.1411, 0.3558], ["Zr", 0.7236, 0.7147, 0.4568], ["Zr", 0.8269, 0.8415, 0.9829], ["O", 0.8523, 0.1774, 0.0889], ["O", 0.7272, 0.0188, 0.9662], ["O", 0.8259, 0.8461, 0.7828], ["Zr", 0.9259, 0.872, 0.2553], ["P", 0.1686, 0.9773, 0.0656], ["Zr", 0.1186, 0.7215, 0.6069], ["O", 0.2975, 0.2521, 0.2412], ["O", 0.0985, 0.0837, 0.0229], ["Zr", 0.9033, 0.3476, 0.1449], ["Zr", 0.1179, 0.487, 0.1987], ["O", 0.0318, 0.3953, 0.5126], ["O", 0.9407, 0.7673, 0.1045], ["O", 0.6052, 0.893, 0.4692], ["O", 0.9811, 0.2863, 0.9103], ["Zr", 0.1057, 0.4301, 0.9238], ["N", 0.8048, 0.335, 0.6469], ["Zr", 0.3485, 0.832, 0.722], ["P", 0.8908, 0.9112, 0.6893], ["O", 0.8355, 0.5864, 0.4754], ["O", 0.2401, 0.8711, 0.5726], ["O", 0.9722, 0.6437, 0.6789], ["O", 0.7421, 0.1186, 0.3186], ["O", 0.0665, 0.2857, 0.1622], ["O", 0.5496, 0.5395, 0.8322], ["O", 0.4129, 0.7563, 0.5554], ["Zr", 0.9282, 0.1108, 0.9406], ["N", 0.1607, 0.6589, 0.1651], ["O", 0.9534, 0.9445, 0.9487], ["Zr", 0.5955, 0.4639, 0.317], ["O", 0.9212, 0.0361, 0.7368], ["O", 0.6646, 0.0535, 0.7259], ["O", 0.688, 0.7485, 0.944], ["O", 0.212, 0.4059, 0.0619], ["Zr", 0.6376, 0.376, 0.0603], ["O", 0.5328, 0.4707, 0.1571], ["O", 0.2357, 0.3395, 0.5239], ["N", 0.3502, 0.8645, 0.3615], ["O", 0.9992, 0.8555, 0.6373], ["Zr", 0.6975, 0.0679, 0.1505], ["O", 0.9425, 0.0494, 0.2977], ["O", 0.3055, 0.9835, 0.8157], ["O", 0.9539, 0.4673, 0.2846], ["P", 0.6858, 0.3384, 0.586], ["O", 0.971, 0.4822, 0.813], ["O", 0.2349, 0.7054, 0.4417], ["P", 0.9198, 0.6051, 0.7911], ["O", 0.4704, 0.3844, 0.3927], ["N", 0.4446, 0.9859, 0.6493], ["Zr", 0.6054, 0.9078, 0.6428], ["O", 0.2752, 0.0375, 0.1015], ["O", 0.6159, 0.6244, 0.3685], ["O", 0.1809, 0.8702, 0.9807], ["O", 0.8919, 0.2657, 0.3242], ["O", 0.6458, 0.2141, 0.5749], ["O", 0.792, 0.9229, 0.1471], ["Zr", 0.636, 0.141, 0.8871], ["O", 0.2088, 0.345, 0.796], ["O", 0.7256, 0.3812, 0.2159], ["O", 0.676, 0.7376, 0.6319], ["O", 0.7978, 0.4125, 0.0059], ["O", 0.9371, 0.6872, 0.8977], ["Zr", 0.3522, 0.2736, 0.3988], ["Zr", 0.0897, 0.7185, 0.014], ["Zr", 0.2166, 0.2235, 0.0989], ["Zr", 0.8846, 0.4282, 0.4391], ["O", 0.4256, 0.1256, 0.4234], ["P", 0.3946, 0.0607, 0.758], ["O", 0.1781, 0.4638, 0.3662], ["O", 0.2125, 0.732, 0.7385], ["P", 0.5443, 0.4094, 0.7932], ["O", 0.4782, 0.0973, 0.8521], ["P", 0.3196, 0.8023, 0.4787], ["O", 0.3118, 0.2334, 0.9401], ["O", 0.7, 0.3941, 0.4653], ["P", 0.321, 0.2869, 0.8201], ["O", 0.5108, 0.8007, 0.7726], ["O", 0.8114, 0.8072, 0.352], ["Zr", 0.1896, 0.7909, 0.2814], ["N", 0.6346, 0.3372, 0.8635], ["O", 0.7937, 0.5718, 0.7847], ["O", 0.8734, 0.1392, 0.4884], ["O", 0.0471, 0.8061, 0.3617], ["O", 0.8033, 0.1917, 0.8325], ["O", 0.0014, 0.4818, 0.0689], ["Zr", 0.8342, 0.3675, 0.8353], ["O", 0.1479, 0.5909, 0.9126], ["O", 0.559, 0.002, 0.2193], ["O", 0.5907, 0.4161, 0.6561], ["Zr", 0.6404, 0.6827, 0.7997], ["Zr", 0.7965, 0.1354, 0.6479], ["P", 0.1533, 0.4383, 0.4966], ["N", 0.4219, 0.3674, 0.7954], ["O", 0.3333, 0.1781, 0.7256], ["O", 0.8054, 0.9382, 0.5931], ["O", 0.1642, 0.5455, 0.5757], ["O", 0.612, 0.2032, 0.0624], ["Zr", 0.49, 0.9749, 0.3713]]}, "run_times": ["r²SCAN and HSE06 on the channel's crystal in our DFT code (8 atoms): 8 s on 16 vCPUs (Intel Xeon).", "melt, quench and vibrations of the glass with PET-MAD, 6 runs (101 atoms): 895 to 1,616 s each on 4 vCPUs (AMD EPYC, Intel Xeon).", "r²SCAN relaxation of the glass in our DFT code, 6 runs (101 atoms): 253 to 1,035 s each on 16 vCPUs (Intel Xeon).", "levels of the glass in our DFT code, once with HSE06 and twice with dielectric-dependent PBE0, 6 runs (101 atoms): 325 to 473 s each on 16 vCPUs (Intel Xeon).", "melt and quench of the insulator on the channel with PET-MAD, 10 runs (280 atoms): 1,413 to 1,715 s each on 16 vCPUs (AMD EPYC).", "r²SCAN relaxation of the stack in our DFT code, 10 runs (376 atoms): 266 to 658 s each on 16 vCPUs (Intel Xeon)."]}